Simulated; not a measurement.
{"material": "amorphous Al₈₁Ta₁₄Nb₅ oxide", "family": "amorphous high-κ oxides", "design": {"base": "Al", "second": "Ta", "second_percent": 14, "third": "Nb", "third_percent": 5, "fourth": null, "fourth_percent": 0, "nitrogen": 0}, "nominal_atomic_percent": {"Al": 30.11, "Nb": 1.86, "O": 62.83, "Ta": 5.2}, "method": "The learned potential PET-MAD-S 1.6 cooled 6 melts of about 100 atoms (starting temperature 3000 to 3500 K) at 66 to 77 K/ps, with its pressure corrected to DFT's, to 45% of their starting temperature, and then to 300 K in a few ps. r²SCAN+rVV10 then relaxed each glass's atoms and volume at 0 K. Springs kept the hot anions from pairing. So fast a quench leaves more disorder than a real glass has, and the composition may really crystallise or unmix. VASP then calculated the cells in r²SCAN+rVV10 at one k-point, without spin. A cell counts as relaxed if no force is over 0.15 eV/Å. A learned potential proposes how the ions follow a strain or a field, and directions in which it slides are pinned. That can leave one cell's modulus a fifth too high. The moduli are Voigt's averages, an upper bound. Neighbours are counted within 1.32 times the cation's usual distance to its three nearest anions, and their means are over the cations. The mean bond length averages each kind of bond's median. The formation energy is from the elements' crystals and molecules, whose runs had their own cutoff and k-meshes, with no correction. The electrons' responses are plain r²SCAN's. The spectrum is of independent electrons on a finer mesh, with the empty bands raised by HSE06's shift. Tauc's line is fitted where α is 30,000 to 200,000 per cm, and no gap is given where it ends well below the cells' lowest transitions. The index is at 633 nm, from ε∞ in a finite field, with that spectrum's dispersion.", "check_against_measurements": {"summary": "Against measurements on dense films and bulk glasses of oxides and oxynitrides, this method's mean error, and its root-mean-square error in a change, were: density 1% low and 5% (45 cases); Young's modulus 18% low and 21% (29 cases); index 1% high and 3% (34 cases); dielectric constant κ 3% low and 37% (76 cases); Tauc gap 13% low and 23% (31 cases, and 1 with no value). Over amorphous materials of all sorts, they were 1% high and 2% for 50 bond lengths, and 1% high and 13% for 53 coordination numbers. No formation energy or thermal conductivity was compared.", "properties": {"density": {"bar": "met", "least_change_taken_as_resolved": "12%"}, "Young's modulus": {"bar": "missed, with an error in a change of 21% (23% among films), against a bar of 11% and 64% for predicting no change", "least_change_taken_as_resolved": "26%"}, "refractive index": {"bar": "missed, with an error in a change of 4.1% among films, against a bar of 3.5% and 19% for predicting no change", "least_change_taken_as_resolved": "7%"}, "dielectric constant κ": {"bar": "missed, with an error in a change of 37% (45% among films), against a bar of 15% and 90% for predicting no change", "least_change_taken_as_resolved": "57%"}, "Tauc gap": {"bar": "missed, with an error in a change of 23%, against a bar of 9% and 39% for predicting no change", "least_change_taken_as_resolved": "26%"}, "mean bond length": {"bar": "missed, with an error in a change of 2.7% among films, against a bar of 2% and 22% for predicting no change", "least_change_taken_as_resolved": "4%"}, "mean coordination number": {"bar": "missed, with an error in a change of 13% (15% among films), against a bar of 10% and 69% for predicting no change", "least_change_taken_as_resolved": "17%"}}}, "density_g_per_cm3": {"mean": 4.337, "standard_error": 0.051, "cells": 6}, "youngs_modulus_gpa": {"mean": 143.756, "standard_error": 5.32, "cells": 6}, "refractive_index": {"mean": 1.808, "standard_error": 0.01, "cells": 4}, "static_dielectric_constant": {"mean": 10.766, "standard_error": 0.264, "cells": 4}, "tauc_gap_ev": {"mean": 4.808, "standard_error": 0.163, "cells": 4}, "mean_coordination": {"mean": 4.793, "standard_error": 0.023, "cells": 6}, "mean_bond_length_angstrom": {"mean": 1.847, "standard_error": 0.003, "cells": 6}, "formation_energy_ev_per_atom": {"mean": -3.171, "standard_error": 0.003, "cells": 6}, "reuss_lower_bound_on_youngs_modulus_gpa": 129.464, "neighbours": {"Al": {"O": {"number": 4.578, "median_distance_angstrom": 1.81}}, "Nb": {"O": {"number": 5.636, "median_distance_angstrom": 1.988}}, "O": {"Al": {"number": 2.197, "median_distance_angstrom": 1.81}, "Nb": {"number": 0.165, "median_distance_angstrom": 1.988}, "Ta": {"number": 0.475, "median_distance_angstrom": 1.969}}, "Ta": {"O": {"number": 5.742, "median_distance_angstrom": 1.969}}}, "spectrum": {"note": "Near and below the gap it includes the defect states that so fast a quench leaves.", "photon_energy_ev": [3.8, 4.3, 4.8, 5.3, 5.8, 6.3, 6.8, 7.3, 7.8], "epsilon_2": [0.0, 0.001, 0.05, 0.229, 0.562, 1.276, 1.881, 2.068, 2.224]}, "notes_on_the_results": {"remarks": ["HSE06's highest filled and lowest empty levels at Γ, which may be a defect's, lie 4.40, 4.74, 4.05, 4.55 eV apart in the cells. It puts the six levels on each side of the gap 1.17 eV further apart, on average, than r²SCAN does.", "Tauc's line is fitted to the cells' mean r²SCAN spectrum of independent electrons, raised by that much, where α is 30,000 to 200,000 cm⁻¹. α first reaches 10,000 cm⁻¹ at 4.95 eV and 100,000 cm⁻¹ at 6.00 eV.", "The cells' own indices are 1.828, 1.814, 1.808, 1.782, and those cells' mean density is 4.361 g/cm³."]}, "run_times": ["melt and quench on the learned potential PET-MAD-S 1.6 (with VASP's single points, to correct its pressure), 6 runs (97 to 102 atoms): 6,316 to 11,788 s each on 4 vCPUs (AMD EPYC).", "r²SCAN+rVV10 relaxation in VASP, 6 runs (97 to 102 atoms): 196 to 523 s each on 16 vCPUs (AMD EPYC, Intel Xeon).", "r²SCAN response to a field in VASP, 4 runs (97 to 102 atoms): 880 to 1,964 s each on 16 vCPUs (AMD EPYC, Intel Xeon).", "r²SCAN+rVV10 force constants in VASP, 4 runs (97 to 102 atoms): 391 to 697 s each on 16 vCPUs (AMD EPYC, Intel Xeon).", "r²SCAN+rVV10 elastic constants in VASP, 6 runs (97 to 102 atoms): 801 to 1,617 s each on 16 vCPUs (AMD EPYC).", "HSE06 levels in VASP, 4 runs (97 to 102 atoms): 98 to 212 s each on 16 vCPUs (AMD EPYC, Intel Xeon).", "r²SCAN optical spectrum in VASP, 4 runs (97 to 102 atoms): 339 to 778 s each on 16 vCPUs (AMD EPYC, Intel Xeon)."]}